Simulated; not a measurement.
{"formula": "Mg2CdZnSe4", "space_group": "I-42m", "property": "refractive index and optical absorption", "method": {"name": "r²SCAN+rVV10 by independent particles, moved to HSE06's gap, without excitons, local fields, phonons or spin–orbit coupling", "program": "dft", "known_error": "In our tests on 54 crystals with direct gaps over 1.2 eV, it missed the refractive index measured below the gap by 3% on average, while Abbe numbers were about a quarter too high, and absorption near the edge was often only half the measured."}, "notes": ["The onsets share the error of HSE06's gap. In our tests on 150 semiconductors to which it gave 1 to 4 eV, HSE06 missed the measured gap by 0.3 eV on average, and was up to about 1 eV too narrow in ionic ones.", "The remaining notes are on the crystal's structure and ground state.", "The gap in r²SCAN+rVV10 is typically 20 to 30% too narrow, by our tests."], "caution": "Some of these results are doubtful; see the notes after them.", "structure": {"cell": {"a": 5.917, "c": 11.71}, "sites": [["Mg", "4d", 0, 0.5, 0.25], ["Cd", "2a", 0, 0, 0], ["Zn", "2b", 0, 0, 0.5], ["Se", "8i", 0.2359, 0.2359, 0.3755]], "relaxed_in": "r²SCAN+rVV10", "starting_structure": "a calculated one from the Alexandria database"}, "values": {"refractive_index_at_long_wavelengths": 2.27, "electronic_permittivity": 5.16, "refractive_index_at_589_nm": 2.41, "refractive_index_at_589_nm_by_polarisation": {"across c": 2.41, "along c": 2.39}, "birefringence_at_long_wavelengths": 0.016, "birefringence_at_589_nm": 0.023, "abbe_number": null, "onset_of_direct_absorption_at_1_per_μm_eV": 2.74, "onset_above_band_gap_eV": 0.03, "onset_of_direct_absorption_at_10_per_μm_eV": 3.88, "direct_absorption_at_589_nm_per_μm": 0, "efficiency_of_an_ideal_solar_cell_0.5_μm_thick_by_direct_absorption_percent": 7.9}, "ground_state": {"method": "r²SCAN+rVV10", "program": "dft", "energy_above_hull_meV_per_atom": 20, "magnetic_order": "none"}, "notes_on_the_results": {"notes": ["Every transition is moved up by 0.48 eV, which makes the least direct gap 2.72 eV, as in HSE06. That is also its band gap.", "The transition across r²SCAN+rVV10's least direct gap, at Γ, is allowed: its Kane energy 2|p|²/m is 11 eV, as a mean over polarisations. That is summed over the 3 transitions within about 0.03 eV of the lowest.", "The polarisations' onsets lie close together: their spread, from where one reaches 1 per μm to where all do, is 0.03 eV.", "Up to 10 eV, the mean ε₂, smoothed, has peaks of 5.6 at 4.7 eV, 9.3 at 6.0 eV and 8.7 at 8.2 eV.", "The mean index rises by 0.1314 from 656 to 486 nm, for an Abbe number of 10.7, which doesn't count, since the crystal absorbs at or near those wavelengths.", "Sunlight (AM1.5G) offers 3.8 mA/cm² above the band gap of 2.72 eV, of which a film 500 nm thick on a mirror, with no reflection at its front, absorbs 3.5. With only the radiative loss of a perfect absorber with that gap, a film's efficiency would be 7.9%.", "Spin–orbit coupling, which is left out, narrows the least direct gap by 0.14 eV, and may move the onsets by as much."]}, "run_times": {"this_property": ["HSE06 single point (8 atoms, 75 k-points): 17 s on 16 vCPUs (AMD EPYC).", "r²SCAN+rVV10 single point with independent-particle optics, 2 runs (8 atoms, 75 k-points): 37 s (1 k-point for the optics, 15 empty bands) and 1.9 min (38 empty bands) on 4 vCPUs (Intel Xeon).", "Together these used 15 vCPU-minutes."]}}